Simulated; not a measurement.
{"formula": "Mg30CoTiO32", "space_group": "P4/mmm", "property": "orbital make-up of the electronic states", "method": {"name": "r²SCAN+U (U = 2.3 eV on Co and 1.4 eV on Ti), with Löwdin's projections of the states", "program": "our DFT code", "known_error": "In our tests on eleven compounds of Cr to Ni, VASP's U, which acts on other orbitals than our DFT code's, gave the d states 1 to 9 points more of the valence edge, in one made the lowest empty state another band's, and moved the d states' centre up by up to 0.4 eV and the anion's p down by up to 0.6 in the five where those were compared, while another choice of orbitals often changes a share by 10 to 60% of itself."}, "notes": ["Our DFT code projects the states on free atoms' orbitals, made orthogonal by Löwdin's method, and our own script averages over energy, so counts and shares are approximate.", "A shell's centre is the mean energy of the middle 80% of its filled states, over all its element's atoms, and its marks are the means around their 10% and 90% points. Its count includes its share of the bonds, so a formally empty shell has one too.", "What a shell has below the lowest energy that is counted, as in the 2s bands of N, O and F, is left out, so its count can be short.", "Energies are from the valence-band top, and states are counted down to −12 eV. A shell may have gaps between its marks, so its centre is a mean and needn't be a level. Weight in a distant band can pull a mark far out, and the centre too.", "The U lowers the filled states of the shell that it acts on and raises the empty ones, so these figures depend on its size.", "The shares of the highest filled and the lowest empty state are means over any states that are degenerate with them. Those within 0.3 eV can differ, since a flatter band nearby can outweigh that state.", "The rest of the states lies in shells that aren't named, such as most elements' outer s, or in no orbital, as between the atoms. Most metals' empty p shells aren't projected on, so their neighbours' counts and shares take in part of that weight.", "The remaining notes are on the crystal's structure and ground state.", "In our tests on oxides, the gap in r²SCAN with a U missed measured ones by 0.5 eV on average, and was about as often too wide as too narrow.", "r²SCAN+U can choose the wrong magnetic order, or give one to a crystal that really has none."], "caution": "The crystal's structure or ground state is in some doubt; see the notes after the results.", "structure": {"cell": {"a": 8.435, "c": 8.42}, "sites": [["Mg", "1a", 0, 0, 0], ["Mg", "1b", 0, 0, 0.5], ["Mg", "2e", 0, 0.5, 0.5], ["Mg", "2f", 0, 0.5, 0], ["Mg", "4j", 0.2519, 0.2519, 0], ["Mg", "4k", 0.2485, 0.2485, 0.5], ["Mg", "8s", 0.2499, 0, 0.2489], ["Mg", "8t", 0.2483, 0.5, 0.2448], ["Co", "1c", 0.5, 0.5, 0], ["Ti", "1d", 0.5, 0.5, 0.5], ["O", "2g", 0, 0, 0.2509], ["O", "2h", 0.5, 0.5, 0.2666], ["O", "4i", 0, 0.5, 0.2522], ["O", "4l", 0.2487, 0, 0], ["O", "4m", 0.2499, 0, 0.5], ["O", "4n", 0.239, 0.5, 0], ["O", "4o", 0.2491, 0.5, 0.5], ["O", "8r", 0.2508, 0.2508, 0.2504]], "relaxed_in": "r²SCAN+U (U = 2.3 eV on Co and 1.4 eV on Ti)", "starting_structure": "a calculated one from the Materials Project"}, "values": {"filled_shells": {"Co 3d": {"electrons_per_atom": 7.9, "centre_eV": -0.81, "lower_mark_eV": -3.7, "upper_mark_eV": 0.0}, "Ti 3d": {"electrons_per_atom": 2.2, "centre_eV": -3.93, "lower_mark_eV": -7.4, "upper_mark_eV": -0.6}, "O 2p": {"electrons_per_atom": 5.5, "centre_eV": -5.11, "lower_mark_eV": -7.0, "upper_mark_eV": -3.8}}, "shares_within_0.3_eV_of_the_valence_band_top_percent": {"Co 3d": 91, "O 2p": 6, "Ti 3d": 1, "the rest": 2}, "shares_within_0.3_eV_of_the_conduction_band_bottom_percent": {"Ti 3d": 85, "O 2p": 11, "Co 3d": 1, "the rest": 3}, "shares_of_the_highest_filled_state_percent": {"Co 3d": 92, "O 2p": 7, "the rest": 2}, "shares_of_the_lowest_empty_state_percent": {"Ti 3d": 86, "O 2p": 10, "the rest": 4}, "other_spins_edge_below_the_valence_band_top_eV": 0.56, "other_spins_edge_above_the_conduction_band_bottom_eV": 0.58, "top_and_bottom_have_opposite_spins": true}, "ground_state": {"method": "r²SCAN+U", "program": "our DFT code", "energy_above_hull_meV_per_atom": 40, "magnetic_order": "ferromagnetic", "kind_of_order_is_decided_in_this_method": false}, "notes_on_the_results": {"notes": ["The remaining notes are on the crystal's structure and ground state.", "The lowest calculated mixture of competing phases rests on the fitted energy of Co, with which that metal's compounds are usually off by 0.1 eV for each of its atoms, and seldom by over 0.3. Alloys and other metal-rich compounds of Co are left out in r²SCAN+U, and one of them might lower the mixture.", "The magnetic order is undecided, since the lowest states are too close to rank with confidence.", "The gap depends on the order: in r²SCAN+U and on the same k-points, another state, with opposed spins and no net moment, has a gap that is 0.05 eV wider.", "The electrons with a U may settle in several states, and this is the lowest that a search found in this cell."]}, "run_times": {"this_property": ["Our DFT code, r²SCAN+U single point with density of states (64 atoms, 3×3×3 k-mesh, 7×7×7 k-mesh for the density of states, spin-polarised): 2.5 min on 16 vCPUs (Intel Xeon)."]}}